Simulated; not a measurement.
{"series": "The residual resistivity of Ta2N (anti-CdI2 type) with S on sites of N", "what_changes": "their number", "about": "These values are gathered from the members' own records, and the series may have further members that aren't given here. A pair of members is compared in the methods that have both. The methods disagree on it if two put it in opposite orders, each by more than any stated margin, and it's otherwise too close to tell if one is within that margin. Signs are counted likewise. A percentage is null where the mean size is within the margin. Agreement between methods doesn't show that they're right.", "quantities": [{"quantity": "the residual resistivity, in µΩ·cm", "methods_and_checks": ["The Kubo–Greenwood formula on plane-wave DFT in VASP, with our own extrapolation from an added scattering rate η to none, in three random supercells of about 200 sites, with their atoms at rest after relaxations by a learned potential and then PBEsol. The cells' scatter leaves a value unsure by several per cent or more, in all the methods alike, so close members' order is unsure. We didn't calculate whether a crystal would hold so much disorder. We compared about 680 of our results with about 3 defects for each 100 sites, in PBEsol, with the dilute limit by another method and program, which they needn't match exactly. In hosts with ample carriers, about 530 defects with no spin gave a median of 0.99 times that limit, with four fifths between 0.78 and 1.22 times, and all between 0.3 and 2.5. Another 70 weak scatterers, whose limit is under 5 µΩ·cm, gave 0.8 to 2.3 times, and 34 that were run with spin 0.2 to 1.9. In semimetals and other hosts with few carriers, 46 gave 0.1 to 3.3 times. That leaves out the cases that we call unresolved and ten whose guests lay in another place, and no larger amount was compared. The functionals share these errors, so their spread is no bound on them. This method narrowly passed its lab check on crystals. r²SCAN (or PBEsol, for three with moments) was off by a factor of 1.32 on average, where our limit for passing is 1.35, against the measured residual resistivities of 21 crystals with 2 to 26% of vacancies or solutes. It gave 0.6 to 1.3 times the measured value, but 3.5 times for one nitride whose perfect crystal is unstable. It put in the right order all ten pairs that differ only in amount, and whose measured values differ by over 20%. None had interstitials or exchanged atoms, and none was of NiAl, TiN, Ru, Mo, Rh or Ir."], "members": [{"member": "3.0 for each 100 of all its sites, which is 9% of its N sites", "note": "In r²SCAN the cells differ so much that the value is over 15% unsure.", "r²SCAN": 24.4, "PBEsol": 22.8, "LDA": 22.6}, {"member": "12.1 for each 100 of all its sites, which is 36% of its N sites", "r²SCAN": 69.5, "PBEsol": 68.2, "LDA": 68.1}], "agreement": {"margin": 2.0, "all methods": {"on_each_member's_sign": {"agree": 2, "disagree": 0}, "on_each_pair's_order": {"agree": 1, "disagree": 0}}, "PBEsol against r²SCAN": {"on_each_member's_sign": {"agree": 2, "disagree": 0}, "on_each_pair's_order": {"agree": 1, "disagree": 0}, "mean_difference": -1.45, "mean_absolute_difference_as_percent_of_the_mean_size": 3.1, "mean_absolute_difference_in_changes_between_members_as_percent_of_their_mean_size": 0.7}, "LDA against r²SCAN": {"on_each_member's_sign": {"agree": 2, "disagree": 0}, "on_each_pair's_order": {"agree": 1, "disagree": 0}, "mean_difference": -1.6, "mean_absolute_difference_as_percent_of_the_mean_size": 3.4, "mean_absolute_difference_in_changes_between_members_as_percent_of_their_mean_size": 0.9}}}]}